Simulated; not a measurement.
{"formula": "Ca2Zn3Ga", "space_group": "Cm", "property": "phonon-limited electrical resistivity", "method": {"name": "Harmonic phonons and their coupling to the electrons by linear response in r²SCAN, without spin–orbit coupling, and then the Boltzmann equation, whose result our own script scales to the converged plasma energy", "program": "dft", "known_error": "In our tests it gave 0.35 to 1.6 times the measured resistivities of 37 compounds, and typically 0.85 times."}, "notes": ["The mesh of phonons stands for a supercell 12 Å wide. The electrons' smearing of 0.4 eV, with which the phonons were calculated, can hide a weak charge-density wave. For the sums over the Fermi surface, the phonons and their coupling were interpolated onto a much denser mesh.", "The resistivity that is given without an axis is the inverse of the conductivity's mean over directions, the mean free path is a mean too, and the plasma energy a root mean square.", "In our tests on 20 superconductors, λ in r²SCAN was typically 1.5 times the value inferred from experiment."], "caution": "Some of these results are doubtful; see the notes after them.", "values": {"resistivity_300K_microohm_cm": 24, "principal_resistivity_300K_microohm_cm": [18, 21, 43], "directions_of_principal_resistivity": ["along b", "at 38° to a", "at 6° to c"], "resistivity_rise_300K_percent_per_K": 0.35, "resistivity_77K_microohm_cm": 4.3, "resistivity_of_8nm_wire_along_best_of_three_axes_300K_microohm_cm": 34, "current_weighted_mean_free_path_300K_nm": 9.2, "drude_lifetime_300K_fs": 12, "electronic_thermal_conductivity_by_wiedemann_franz_300K_W_per_m_K": 31, "plasma_energy_eV": 4.2, "principal_plasma_energy_eV": [3.1, 4.4, 4.8], "directions_of_principal_plasma_energy": ["at 5° to c", "at 38° to a", "along b"], "root_mean_square_fermi_speed_1e6_m_per_s": 0.62, "states_of_both_spins_at_fermi_level_per_eV_per_atom": 0.36, "electron_phonon_coupling_lambda": 0.34, "transport_electron_phonon_coupling": 0.35, "phonon_energy_below_which_half_of_the_transport_coupling_lies_meV": 14, "phonon_energy_below_which_half_of_the_resistivity_at_77K_lies_meV": 12}, "structure": {"cell": {"a": 10.524, "b": 4.453, "c": 7.29, "beta": 133.32}, "sites": [["Ca", "2a", 0, 0, 0], ["Ca", "2a", 0.0893, 0, 0.5924], ["Zn", "2a", 0.3797, 0, 0.5791], ["Zn", "2a", 0.3826, 0, 0.1856], ["Zn", "2a", 0.7097, 0, 0.0227], ["Ga", "2a", 0.709, 0, 0.4033]], "relaxed_in": "r²SCAN", "starting_structure": "a calculated one from the Materials Project"}, "ground_state": {"method": "r²SCAN", "program": "dft", "energy_above_hull_meV_per_atom": 0, "magnetic_order": "none"}, "notes_on_the_results": {"notes": ["The density of states is averaged over much less than 0.1 eV, and a mean over that range differs from it.", "In μΩ cm, the resistivity is 1207 times the transport coupling, λ_tr, over the square of the plasma energy in eV, times 0.97 for how fully 300 K excites the phonons, and times 1.01 for the rest: the current favours the states that scatter least, and the bands change within kT of the Fermi level. The rise with temperature and the value at 77 K are by Ziman's formula, which at 77 K lay 10 to 80% above the full Boltzmann equation in our tests.", "The wire is a square one along b, the best of three directions at right angles, whose walls scatter every electron diffusely. Wires in other directions may differ: in our two tests on cubic metals, they gave up to 7% more in NiAl, and about twice as much in ReO₃.", "The mean free path isn't scaled to the converged plasma energy, and its convergence with the mesh for the Fermi surface wasn't checked. With an eighth of the points on the mesh for the Fermi surface, the resistivity comes out within 1%, and the wire's differs by under 1%. The full mesh's density of states is within 3% of the converged one. The phonons' own mesh wasn't refined. At q = (0, 0, 0.5), q = (0.5, 0.5, 0) and q = (1, 0, −0.5) in the reciprocal axes of the cell that is given, where a distortion would double the primitive cell, the phonons are merely interpolated, so an instability there could be missed."]}, "run_times": {"this_property": ["r²SCAN single point, 2 runs (6 atoms): 9 s (75 k-points) and 61 s (768 k-points) on 4 vCPUs (Intel Xeon).", "r²SCAN relaxation (6 atoms, 320 k-points, 3 steps): 5 s on 16 vCPUs (AMD EPYC).", "r²SCAN DFPT electron–phonon coupling with its ground state, Boltzmann resistivity and Eliashberg equations (6 atoms, 432 k-points, 16-point q-mesh, 8,192-point fine k- and q-mesh): 75 min on 60 vCPUs (Intel Xeon).", "Together these used 75 vCPU-hours."]}}